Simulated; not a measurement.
{"material": "V₅Si₃ on AlGaAs₂(001)", "family": "metallic compounds on III–V and II–VI semiconductors", "design": {"semiconductor": "AlGaAs2", "face": "(001)", "contact": "V5Si3"}, "name": "V₅Si₃ on AlGaAs₂(001)", "semiconductor": "AlGaAs2", "semiconductor_face": "(001)", "contact": "V5Si3", "contact_structure": "relaxed from COD 1539602", "contact_space_group": "I4/mcm", "spin": "none, so any magnetic order is left out", "terminating_element": null, "segregated_element": null, "method": "Periodic cells of alternating semiconductor and contact, each with two interfaces and its own orientation of the contact, which takes the strain. The learned potential PET-MAD chose each cell's endings and arrangement. Our DFT code then relaxed all but the semiconductor's middle in r²SCAN (PAW, 480 eV). A barrier joins r²SCAN's Fermi level to the bulk's HSE06 band edges through the electrostatic potential in that middle, with spin–orbit coupling in the valence edge. It and the interface energy are means of the cell's two interfaces. The interface energy is against the bulk semiconductor and the strained contact, whose strain energy is the learned potential's, at the chemical potentials given, which are in the middle of any range that is left free, and against the pure element for any added atoms. That with no reservoir has each cell at the potentials that favour it least, of those that the two crystals allow with the difference between the two mixed elements held as given. A relaxation has settled once its forces are under 0.12 eV/Å and the next step promises under 0.03 eV, or once they are under 0.35 eV/Å and two steps have gained under 0.03 eV.", "check_against_measurements": {"summary": "This method failed its comparison with measurements on such contacts. Against 47 published barriers of cleanly laid contacts on III–V crystals, nearly all pure metals and two on an antimony-covered face, it was 0.30 eV off (root mean square), and 0.19 eV too low on average. The difference between two contacts on one crystal was 0.22 eV off, which is worse than the 0.17 eV of predicting none, though the difference between two semiconductors under one metal did beat that. These compounds, the ordered alloys and interface energies are unchecked. So these values are this method's, and aren't known to be a real contact's.", "properties": {}}, "notes": ["with one cell, the barrier is that of the arrangement found, and another search could give a different one", "arsenic's chemical potential is against its layers as r²SCAN relaxed them, which lie much further apart than in grey arsenic", "every interface is clean and at 0 K; the search lets the outer 3 to 4 Å of each crystal mix, which for a reactive metal can take up most or all of the contact, as that may be only 11 Å thick", "the search is short and can miss the lowest arrangement, and the barriers have no image lowering or band bending", "the k-mesh is shifted to leave out the zone's centre, so states at a band's very edge aren't sampled; a negative barrier means that the Fermi level lies in the band, and its size is rough", "VASP supplied the band edges' small steps from the k-mesh to the true extrema, and the spin–orbit shift", "the two mixed elements' chemical potentials differ as the energies of formation of AlAs and GaAs do, or as nearly as the contact allows", "AlGaAs₂ is an ordered crystal, which stands for the alloy with equal parts", "a parent compound's calculated gap is 0.2 to 0.4 eV too narrow, so this crystal's is probably narrower than the real alloy's"], "caution": "Some of these results are doubtful; see the notes after them.", "electron_barrier_eV": 0.82, "hole_barrier_eV": 0.92, "hse06_band_gap_eV": 1.74, "interface_energy_J_per_m2": 1.49, "interface_energy_with_no_reservoir_J_per_m2": 2.04, "values_are": "means over the cells", "cells_without_a_result": 0, "barrier_standard_error_eV": 0.14, "barrier_standard_error_is": "from the 0.14 eV by which such a contact's cells usually scatter", "chemical_potentials_against_the_elements_eV": {"Al": -0.79, "Ga": -0.45, "As": -0.45, "V": -0.5, "Si": -0.83}, "cells": [{"contact_face": "(100)", "contact_strains_percent": [-4.0, -4.4], "area_angstrom2": 80.6, "formula": "Al20As45Ga20Si32V60", "electron_barrier_eV": 0.82, "hole_barrier_eV": 0.92, "interface_energy_J_per_m2": 1.49, "k_mesh": [4, 4, 1], "largest_force_eV_per_angstrom": 0.052, "relaxation_settled": true, "thickest_mixed_layer_angstrom": 0.0, "contact_atoms": 92, "contact_atoms_over_3.6_angstrom_from_the_semiconductors": 60, "structure_from_the_learned_potential": {"lattice_angstrom": [[4.015, 8.029, 0.0], [-8.029, 4.015, 0.0], [0.531, 2.962, 37.927]], "species": ["V", "V", "V", "Si", "Si", "V", "Si", "Si", "V", "V", "V", "V", "Si", "Si", "Si", "Si", "V", "V", "V", "V", "V", "V", "V", "V", "As", "As", "As", "As", "As", "As", "Al", "Al", "Al", "Al", "Al", "As", "As", "As", "As", "As", "Ga", "Ga", "Ga", "Ga", "Ga", "As", "As", "As", "As", "As", "Al", "Al", "Al", "Al", "Al", "As", "As", "As", "As", "As", "Ga", "Ga", "Ga", "Ga", "Ga", "As", "As", "As", "As", "As", "Al", "Al", "Al", "Al", "Al", "As", "As", "As", "As", "As", "Ga", "Ga", "Ga", "Ga", "Ga", "As", "As", "As", "As", "As", "Al", "Al", "Al", "Al", "Al", "As", "As", "As", "As", "As", "Ga", "Ga", "Ga", "Ga", "Ga", "As", "As", "As", "As", "V", "V", "V", "V", "Si", "Si", "Si", "Si", "V", "V", "V", "V", "V", "V", "V", "V", "Si", "Si", "Si", "Si", "V", "V", "V", "V", "V", "V", "V", "V", "Si", "Si", "Si", "Si", "V", "V", "V", "V", "V", "V", "Si", "Si", "Si", "Si", "V", "V", "V", "V", "V", "V", "Si", "Si", "Si", "Si", "V", "V", "V", "V", "V", "V", "V", "V", "Si", "Si", "Si", "Si", "V", "V", "V", "V"], "cartesian_positions_angstrom": [[-2.528, 4.052, -15.298], [-4.538, 5.115, -15.272], [-0.547, 3.001, -15.255], [-4.555, 10.054, -15.241], [1.448, 7.024, -15.238], [-6.557, 6.059, -15.208], [-0.536, 8.067, -15.189], [-2.514, 9.092, -15.191], [1.373, 9.345, -14.518], [-6.674, 3.36, -14.458], [1.562, 4.753, -14.358], [-2.412, 6.782, -14.35], [-4.206, 3.3, -13.784], [-0.9, 4.774, -13.666], [-4.88, 6.873, -13.604], [-0.202, 1.216, -13.61], [2.704, 7.133, -13.192], [-3.79, 8.977, -13.168], [0.092, 6.912, -13.132], [-1.018, 9.278, -12.941], [-5.853, 4.923, -12.666], [-2.06, 2.686, -12.656], [-3.112, 5.247, -12.612], [0.773, 3.165, -12.579], [-3.18, 11.057, -11.941], [2.104, 5.067, -11.841], [-2.218, 7.537, -11.716], [1.301, 8.483, -11.58], [-4.239, 3.449, -11.329], [-1.054, 4.083, -11.01], [-6.098, 6.026, -10.254], [-1.909, 9.816, -10.109], [1.972, 6.547, -9.917], [-2.039, 2.095, -9.786], [-1.987, 6.013, -9.78], [-3.979, 10.052, -8.636], [-4.136, 6.023, -8.624], [0.08, 1.937, -8.557], [-0.059, 9.986, -8.438], [0.048, 6.124, -8.443], [-4.06, 8.034, -7.166], [0.024, 3.981, -7.137], [-4.056, 4.046, -7.116], [-3.946, 12.016, -7.102], [0.006, 8.051, -6.956], [-6.005, 4.013, -5.646], [2.004, 4.015, -5.686], [2.067, 8.025, -5.653], [-2.008, 4.02, -5.718], [-2.066, 8.032, -5.669], [-2.007, 10.037, -4.256], [-6.022, 6.022, -4.256], [2.007, 6.022, -4.256], [-2.007, 2.007, -4.256], [-2.007, 6.022, -4.256], [0.0, 10.037, -2.844], [-4.015, 6.022, -2.844], [-4.015, 10.037, -2.844], [0.0, 2.007, -2.844], [0.0, 6.022, -2.844], [-4.015, 4.015, -1.422], [-4.015, 8.029, -1.422], [0.0, 0.0, -1.422], [0.0, 4.015, -1.422], [0.0, 8.029, -1.422], [-6.022, 4.015, 0.0], [2.007, 4.015, 0.0], [2.007, 8.029, 0.0], [-2.007, 4.015, 0.0], [-2.007, 8.029, 0.0], [-2.007, 10.037, 1.411], [-6.022, 6.022, 1.411], [2.007, 6.022, 1.411], [-2.007, 2.007, 1.411], [-2.007, 6.022, 1.411], [0.0, 10.037, 2.822], [-4.015, 6.022, 2.822], [-4.015, 10.037, 2.822], [0.0, 2.007, 2.822], [0.0, 6.022, 2.822], [-4.015, 4.015, 4.245], [-4.015, 8.029, 4.245], [0.0, 0.0, 4.245], [0.0, 4.015, 4.245], [0.0, 8.029, 4.245], [-6.022, 4.01, 5.683], [1.986, 3.992, 5.682], [1.991, 8.043, 5.671], [-1.99, 3.993, 5.672], [-1.985, 8.043, 5.682], [1.965, 6.025, 7.044], [-1.965, 6.011, 7.045], [-2.009, 2.003, 7.11], [-6.046, 6.002, 7.11], [-1.984, 10.048, 7.109], [-4.066, 10.032, 8.426], [-3.964, 6.005, 8.427], [-0.0, 6.01, 8.532], [-0.029, 1.855, 8.574], [-3.988, 2.134, 8.575], [-4.012, 8.019, 9.804], [0.012, 3.919, 9.911], [-0.015, 8.098, 9.916], [-3.963, 11.868, 10.096], [-4.067, 4.164, 10.098], [-2.262, 8.886, 11.47], [-5.769, 7.16, 11.472], [-1.742, 5.061, 11.578], [1.747, 6.968, 11.583], [-4.087, 5.342, 12.394], [-3.937, 10.698, 12.397], [0.066, 8.611, 12.461], [-0.061, 3.414, 12.462], [0.003, 1.019, 12.94], [-4.016, 2.978, 12.944], [-2.006, 1.998, 12.955], [-6.021, 4.005, 12.964], [-4.013, 8.021, 13.097], [-1.99, 7.001, 13.162], [1.994, 5.03, 13.166], [0.004, 6.012, 13.188], [-6.129, 6.285, 13.852], [-1.897, 9.756, 13.854], [-2.143, 4.251, 13.914], [2.149, 7.777, 13.921], [-3.693, 6.192, 14.704], [-4.33, 9.849, 14.711], [-0.338, 7.852, 14.764], [0.343, 4.172, 14.766], [-7.322, 3.934, 15.171], [-4.722, 4.082, 15.174], [-3.3, 1.918, 15.185], [-0.715, 2.078, 15.187], [-5.309, 7.924, 15.781], [-1.316, 5.91, 15.797], [1.319, 6.115, 15.799], [-2.713, 8.115, 15.781], [2.347, 8.21, 16.333], [-1.67, 10.206, 16.288], [-6.364, 5.84, 16.291], [-2.347, 3.813, 16.324], [-4.106, 10.346, 17.186], [-0.094, 8.339, 17.203], [0.094, 3.69, 17.205], [-3.918, 5.703, 17.172], [0.011, 0.998, 17.909], [-4.026, 2.994, 17.901], [0.003, 6.016, 17.914], [-4.013, 8.024, 17.91], [2.01, 5.011, 17.915], [-2.007, 7.018, 17.916], [-2.009, 1.997, 17.926], [-6.023, 4.007, 17.893], [1.916, 7.328, 18.648], [-2.101, 9.343, 18.62], [-1.91, 4.692, 18.618], [-5.924, 6.703, 18.623], [-0.338, 2.83, 19.516], [-4.343, 4.838, 19.484], [0.326, 9.203, 19.515], [-3.664, 11.208, 19.514], [0.712, 4.914, 20.042], [-3.313, 6.931, 20.04], [-0.694, 7.111, 20.042], [-4.718, 9.133, 20.042], [-1.303, 0.89, 20.558], [-5.313, 2.928, 20.589], [-2.722, 3.088, 20.591], [-6.715, 5.107, 20.581], [-1.672, 5.163, 21.072], [-5.692, 7.196, 21.112], [1.677, 6.851, 21.145], [-2.326, 8.882, 21.106], [-0.101, 3.29, 21.966], [-4.12, 5.302, 21.909], [0.079, 8.696, 21.962], [-3.913, 10.71, 21.99]]}, "structure_relaxed_in_r2scan": {"lattice_angstrom": [[4.015, 8.029, 0.0], [-8.029, 4.015, 0.0], [0.467, 2.974, 37.866]], "species": ["V", "V", "V", "Si", "Si", "V", "Si", "Si", "V", "V", "V", "V", "Si", "Si", "Si", "Si", "V", "V", "V", "V", "V", "V", "V", "V", "As", "As", "As", "As", "As", "As", "Al", "Al", "Al", "Al", "Al", "As", "As", "As", "As", "As", "Ga", "Ga", "Ga", "Ga", "Ga", "As", "As", "As", "As", "As", "Al", "Al", "Al", "Al", "Al", "As", "As", "As", "As", "As", "Ga", "Ga", "Ga", "Ga", "Ga", "As", "As", "As", "As", "As", "Al", "Al", "Al", "Al", "Al", "As", "As", "As", "As", "As", "Ga", "Ga", "Ga", "Ga", "Ga", "As", "As", "As", "As", "As", "Al", "Al", "Al", "Al", "Al", "As", "As", "As", "As", "As", "Ga", "Ga", "Ga", "Ga", "Ga", "As", "As", "As", "As", "V", "V", "V", "V", "Si", "Si", "Si", "Si", "V", "V", "V", "V", "V", "V", "V", "V", "Si", "Si", "Si", "Si", "V", "V", "V", "V", "V", "V", "V", "V", "Si", "Si", "Si", "Si", "V", "V", "V", "V", "V", "V", "Si", "Si", "Si", "Si", "V", "V", "V", "V", "V", "V", "Si", "Si", "Si", "Si", "V", "V", "V", "V", "V", "V", "V", "V", "Si", "Si", "Si", "Si", "V", "V", "V", "V"], "cartesian_positions_angstrom": [[-2.469, 4.048, -15.266], [-4.486, 5.089, -15.248], [-0.471, 3.005, -15.223], [-4.489, 10.045, -15.132], [1.515, 7.017, -15.164], [-6.496, 6.049, -15.19], [-0.466, 8.063, -15.161], [-2.449, 9.089, -15.123], [1.442, 9.352, -14.508], [-6.598, 3.347, -14.4], [1.615, 4.75, -14.311], [-2.357, 6.757, -14.389], [-4.141, 3.304, -13.72], [-0.841, 4.761, -13.612], [-4.827, 6.901, -13.582], [-0.132, 1.179, -13.582], [2.728, 7.13, -13.094], [-3.662, 8.961, -13.063], [0.108, 6.938, -13.093], [-0.914, 9.222, -12.961], [-5.774, 4.963, -12.633], [-1.978, 2.604, -12.634], [-3.063, 5.333, -12.599], [0.817, 3.106, -12.555], [-3.214, 11.16, -11.863], [2.296, 4.907, -11.767], [-2.129, 7.554, -11.62], [1.336, 8.427, -11.473], [-4.151, 3.484, -11.324], [-0.972, 4.046, -10.981], [-6.116, 6.045, -10.224], [-1.979, 9.769, -10.159], [1.991, 6.486, -9.933], [-2.044, 2.103, -9.771], [-1.97, 5.966, -9.764], [-3.973, 10.045, -8.603], [-4.13, 6.02, -8.606], [0.066, 1.94, -8.512], [-0.093, 10.006, -8.46], [0.062, 6.098, -8.43], [-4.062, 8.028, -7.152], [0.014, 3.985, -7.106], [-4.069, 4.038, -7.112], [-3.95, 12.0, -7.088], [0.004, 8.058, -6.98], [-6.011, 4.014, -5.637], [2.005, 4.013, -5.673], [2.057, 8.027, -5.657], [-2.024, 4.019, -5.707], [-2.06, 8.031, -5.671], [-2.007, 10.037, -4.256], [-6.022, 6.022, -4.256], [2.007, 6.022, -4.256], [-2.007, 2.007, -4.256], [-2.007, 6.022, -4.256], [0.0, 10.037, -2.844], [-4.015, 6.022, -2.844], [-4.015, 10.037, -2.844], [0.0, 2.007, -2.844], [0.0, 6.022, -2.844], [-4.015, 4.015, -1.422], [-4.015, 8.029, -1.422], [0.0, 0.0, -1.422], [0.0, 4.015, -1.422], [0.0, 8.029, -1.422], [-6.022, 4.015, 0.0], [2.007, 4.015, 0.0], [2.007, 8.029, 0.0], [-2.007, 4.015, 0.0], [-2.007, 8.029, 0.0], [-2.007, 10.037, 1.411], [-6.022, 6.022, 1.411], [2.007, 6.022, 1.411], [-2.007, 2.007, 1.411], [-2.007, 6.022, 1.411], [0.0, 10.037, 2.822], [-4.015, 6.022, 2.822], [-4.015, 10.037, 2.822], [0.0, 2.007, 2.822], [0.0, 6.022, 2.822], [-4.015, 4.015, 4.245], [-4.015, 8.029, 4.245], [0.0, 0.0, 4.245], [0.0, 4.015, 4.245], [0.0, 8.029, 4.245], [-6.022, 4.014, 5.666], [1.99, 4.009, 5.671], [1.991, 8.051, 5.662], [-1.991, 3.992, 5.662], [-1.989, 8.034, 5.67], [1.967, 6.041, 7.046], [-1.965, 6.002, 7.046], [-2.006, 2.006, 7.116], [-6.03, 6.015, 7.091], [-1.999, 10.042, 7.09], [-4.066, 10.075, 8.426], [-3.961, 5.98, 8.425], [0.001, 6.021, 8.537], [-0.002, 1.874, 8.558], [-4.011, 2.138, 8.557], [-4.013, 8.027, 9.77], [0.036, 3.933, 9.917], [-0.032, 8.108, 9.918], [-3.802, 11.92, 10.118], [-4.225, 4.134, 10.116], [-2.281, 8.863, 11.452], [-5.745, 7.188, 11.453], [-1.751, 5.044, 11.573], [1.754, 6.99, 11.576], [-4.086, 5.359, 12.398], [-3.94, 10.689, 12.4], [0.046, 8.585, 12.486], [-0.042, 3.449, 12.485], [0.005, 1.03, 12.879], [-4.016, 2.974, 12.876], [-2.006, 2.002, 12.857], [-6.02, 4.01, 12.942], [-4.012, 8.025, 13.192], [-1.997, 6.99, 13.195], [2.002, 5.045, 13.197], [0.002, 6.017, 13.195], [-6.133, 6.287, 13.815], [-1.893, 9.762, 13.814], [-2.151, 4.228, 13.892], [2.154, 7.807, 13.897], [-3.693, 6.168, 14.718], [-4.331, 9.88, 14.722], [-0.338, 7.864, 14.771], [0.342, 4.168, 14.768], [-7.319, 3.95, 15.157], [-4.723, 4.069, 15.158], [-3.283, 1.932, 15.148], [-0.729, 2.071, 15.15], [-5.297, 7.945, 15.785], [-1.305, 5.921, 15.783], [1.31, 6.11, 15.784], [-2.728, 8.102, 15.786], [2.348, 8.202, 16.314], [-1.672, 10.195, 16.264], [-6.357, 5.854, 16.266], [-2.342, 3.827, 16.306], [-4.104, 10.342, 17.183], [-0.1, 8.332, 17.206], [0.108, 3.703, 17.203], [-3.919, 5.711, 17.174], [0.011, 1.004, 17.889], [-4.022, 2.999, 17.88], [0.004, 6.018, 17.903], [-4.012, 8.026, 17.908], [2.015, 5.021, 17.904], [-2.007, 7.016, 17.907], [-2.004, 2.003, 17.896], [-6.022, 4.009, 17.874], [1.91, 7.325, 18.628], [-2.099, 9.339, 18.599], [-1.905, 4.7, 18.607], [-5.926, 6.718, 18.6], [-0.338, 2.831, 19.505], [-4.347, 4.838, 19.478], [0.335, 9.211, 19.503], [-3.668, 11.211, 19.502], [0.721, 4.927, 20.024], [-3.308, 6.936, 20.022], [-0.696, 7.108, 20.028], [-4.728, 9.123, 20.033], [-1.291, 0.904, 20.579], [-5.313, 2.934, 20.587], [-2.719, 3.09, 20.591], [-6.731, 5.094, 20.591], [-1.669, 5.166, 21.049], [-5.7, 7.18, 21.088], [1.684, 6.864, 21.12], [-2.329, 8.885, 21.068], [-0.101, 3.266, 21.95], [-4.127, 5.307, 21.906], [0.09, 8.714, 21.948], [-3.904, 10.75, 21.964]]}}], "notes_on_the_results": {"notes": ["in cell 1 the two interfaces together are rich in the semiconductor's anions, as the search could choose among a face's endings and add atoms; a real contact with fewer to draw on could have another barrier", "the search could add or remove atoms at the chemical potentials given, as if from a reservoir, and the interface energy includes what that gained; had the two crystals been their only source, with pure elements left over or the alloy's proportions shifted, the same cells would give 2.04 J/m², or less if those elements reacted in turn", "along (001) this ordered alloy is a stack of pure planes, and the search tried only three of each face's four endings, so which parent compound's layer meets the contact, and a surplus of up to a plane, may come from that limit or from only a slight preference"]}, "run_times": ["structure search with the learned potential PET-MAD (177 atoms): 1,053 s on 16 vCPUs (AMD EPYC).", "r²SCAN relaxation in our DFT code (177 atoms): 587 s on 16 vCPUs (AMD EPYC).", "r²SCAN single point in our DFT code (177 atoms): 228 s on 60 vCPUs (AMD EPYC)."]}